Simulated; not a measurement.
{"formula": "Mg3Pd3Al", "space_group": "R-3m", "property": "plasma frequency and Fermi velocity", "method": {"name": "r²SCAN", "program": "The DFT code and BoltzTraP2 26.3.1", "known_error": "In our tests on 28 metals, its plasma frequencies missed the measured ones by 13% in the median and were mostly too high, most of all in the magnets Fe and FeSn, at 1.7 and 2.6 times the measured."}, "notes": ["BoltzTraP2 interpolated the bands from 3894 irreducible k-points. The sums over the Fermi surface are at 300 K, without spin–orbit coupling. The plasma frequency is Drude's, unscreened. All electrons are taken to have one mean free path λ, which isn't calculated. Correlations that make electrons heavier are left out."], "values": {"plasma_frequency_eV": 5.52, "rms_fermi_velocity_1e5_m_per_s": 6.8, "resistivity_times_mean_free_path_1e-16_ohm_m2": 12.5, "lowest_plasma_frequency_eV": 5.41, "highest_plasma_frequency_eV": 5.74, "resistivity_times_mean_free_path_along_best_axis_1e-16_ohm_m2": 12.1, "resistivity_times_mean_free_path_along_worst_axis_1e-16_ohm_m2": 12.7}, "structure": {"cell": {"a": 8.671, "c": 5.516}, "sites": [["Mg", "9d", 0.5, 0, 0.5], ["Pd", "9e", 0.5, 0, 0], ["Al", "3b", 0, 0, 0.5]], "relaxed_in": "r²SCAN", "starting_structure": "a calculated one from the Alexandria database"}, "ground_state": {"method": "r²SCAN", "program": "dft", "energy_above_hull_meV_per_atom": 78, "magnetic_order": "none"}, "notes_on_the_results": {"notes": ["The plasma frequency is 5.41 eV in the ab plane and 5.74 along c, with a root mean square of 5.52. On their own k-mesh, these sums have 0.43 states per eV and atom at the Fermi level.", "The resistivity times λ is 12.7 × 10⁻¹⁶ Ω m² in the ab plane and 12.1 along c, with a harmonic mean of 12.5."]}, "run_times": {"this_property": ["r²SCAN single point with band energies, 2 runs (7 atoms, 448 k-points): 11 s (bands at 215 k-points) and 13 s (bands at 85 k-points) on 4 vCPUs (AMD EPYC).", "r²SCAN single point with band energies, 9 runs (7 atoms, 448 k-points): from 9 s (bands at 489 k-points) to 25 s (bands at 1,368 k-points) on 16 vCPUs (AMD EPYC), summing to 2.3 min.", "BoltzTraP2, band interpolation and Boltzmann transport, 4 runs (7 atoms, 4 bands): from 11 s (85 irreducible k-points) to 22 s (1,368 irreducible k-points) on 4 vCPUs (AMD EPYC), summing to 59 s.", "BoltzTraP2, band interpolation and Boltzmann transport (7 atoms, 4 bands, 3,894 irreducible k-points): 66 s on 32 vCPUs (AMD EPYC).", "Together these used 77 vCPU-minutes."]}}